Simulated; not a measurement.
{"formula": "C5H4INO", "space_group": "P2_1/c", "property": "Bader charges", "method": {"name": "r²SCAN+rVV10, with Bader's analysis of the density", "program": "our DFT code", "known_error": "In our tests on over 100 crystals, our DFT code's and VASP's mean charges of an element differed by 0.01 e in the median, and by about 0.3 e at most, in perchlorates, where our DFT code's match a calculation with all the electrons."}, "notes": ["Sites are numbered by element in the order of the structure's list, and are given only where an element's atoms differ by 0.05 e or more.", "A Bader charge is not an oxidation state: in a salt it's usually smaller, and in an alloy it also counts how the atoms share the space.", "Our own script averages the atoms' charges, and gives any maximum of the density on a bond between two like atoms of a non-metal or metalloid to those atoms.", "The values leave out spin–orbit coupling.", "The remaining notes are on the crystal's structure and ground state.", "In a crystal of molecules, the gap in r²SCAN+rVV10 was typically 35 to 45% narrower than by G₀W₀ in our tests."], "caution": "The crystal's structure or ground state is in some doubt; see the notes after the results.", "values": {"mean_charges_e": {"C": 0.31, "H": 0.21, "O": -1.21, "N": -1.35, "I": 0.14}, "charges_of_unlike_sites_e": {"C1": 0.48, "C2": 0.97, "C3": 0.4, "C4": -0.26, "C5": -0.02, "H1": 0.54, "H2": 0.16, "H3": 0.05, "H4": 0.1}, "mean_basin_volumes_Å3": {"C": 10.5, "H": 5.3, "O": 19.2, "N": 13.3, "I": 44.4}}, "structure": {"cell": {"a": 9.321, "b": 5.062, "c": 13.014, "beta": 87.79}, "sites": [["C", "4e", 0.1655, 0.0003, 0.3752], ["C", "4e", 0.1773, 0.1826, 0.1209], ["C", "4e", 0.2, 0.1594, 0.5315], ["C", "4e", 0.2817, 0.6344, 0.915], ["C", "4e", 0.3037, 0.5369, 0.0135], ["H", "4e", 0.0376, 0.1903, 0.9347], ["H", "4e", 0.1157, 0.5219, 0.802], ["H", "4e", 0.2505, 0.2266, 0.1832], ["H", "4e", 0.3841, 0.5973, 0.0662], ["O", "4e", 0.0846, 0.0097, 0.1329], ["N", "4e", 0.1183, 0.1761, 0.446], ["I", "4e", 0.4038, 0.5856, 0.3343]], "relaxed_in": "r²SCAN+rVV10", "starting_structure": "a measured one from the Crystallography Open Database"}, "ground_state": {"method": "r²SCAN+rVV10", "program": "our DFT code", "energy_above_hull_meV_per_atom": 331, "magnetic_order": "none"}, "notes_on_the_results": {"notes": ["The remaining notes are on the crystal's structure and ground state.", "Its volume ends 6% smaller and its cell's a ends 9% shorter than in the measured structure from which it began. The calculation leaves out thermal and zero-point expansion.", "Another structure of this formula, in space group Pna2_1, made of separate C₅H₄ONI molecules whose atoms are bonded differently, lies 19 meV per atom below the crystal."]}, "run_times": {"this_property": ["Our DFT code, r²SCAN+rVV10 single point with Bader charges (48 atoms, 60 k-points): 33 s on 16 vCPUs (Intel Xeon)."]}}